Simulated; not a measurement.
{"series": "N on Te's site in different crystals", "what_changes": "the host, in order of its band gap", "about": "These values are gathered from the members' own records, and the series may have further members that aren't given here. A pair of members is compared in the methods that have both. The methods disagree on it if two put it in opposite orders, each by more than any stated margin, and it's otherwise too close to tell if one is within that margin. Signs are counted likewise. A percentage is null where the mean size is within the margin. Agreement between methods doesn't show that they're right.", "quantities": [{"quantity": "the acceptor level, at which it turns negative, in eV above the valence-band top", "methods_and_checks": ["Each member is one guest atom in a supercell at one k-point, corrected for the cell's size, and usually by a larger cell in r²SCAN, which in narrow gaps has four. With VASP its structures were searched for in PBEsol and relaxed in r²SCAN, with rVV10 where that is named. The hybrids HSE06 and DD-RSH-CAM, in our DFT code, start mainly from those and from each other's, and r²SCAN's levels are set against HSE06's band edges, so the three aren't independent. Spin–orbit coupling is left out. Where an element has several sites, members may be on different ones. A value that isn't settled is left out, and the members' own records have further doubts. On 104 measured levels r²SCAN was 14% of the gap off on average, which passed our mark. It missed on 3d metals on a site and in Ge. On 105 measured levels HSE06 was 13% of the gap off on average, which passed our mark. It missed on 3d metals on a site, on interstitials and in Ge. On 98 measured levels DD-RSH-CAM was 16% of the gap off on average, which passed our mark. It missed on 3d metals on a site, on interstitials, in Ge, on single acceptors, on interstitial hydrogen and on 3d metals. The tests of the method as it's run here weren't blind: the calculation, and our rules for which values count, were refined after results on those cases had been seen, though nothing was fitted to them. In earlier blind tests against measurement, all three passed our mark on hydrogen and missed it on single donors, and r²SCAN passed it on 3d metals and missed it on single acceptors. A level in the gap is never negative, so the tally of signs says nothing here."], "members": [{"member": "Sb2Te3 (R-3m)", "note": "A hydrogen-like model gives it in each method.", "r²SCAN+rVV10": 0.0, "HSE06": 0.0, "DD-RSH-CAM": 0.0}, {"member": "Te (P3_121)", "note": "A hydrogen-like model gives it in r²SCAN+rVV10 and DD-RSH-CAM. A spread carrier makes it less sure in HSE06.", "r²SCAN+rVV10": 0.0, "HSE06": 0.11, "DD-RSH-CAM": 0.0}, {"member": "BiSbTe3 (P2/m)", "note": "A hydrogen-like model gives it in each method.", "r²SCAN+rVV10": 0.0, "HSE06": 0.0, "DD-RSH-CAM": 0.0}, {"member": "GeTe (R3m)", "note": "A hydrogen-like model gives it in each method.", "r²SCAN+rVV10": 0.0, "HSE06": 0.0, "DD-RSH-CAM": 0.0}, {"member": "Bi3SbTe6 (R-3m)", "note": "A hydrogen-like model gives it in each method.", "r²SCAN+rVV10": 0.0, "HSE06": 0.0, "DD-RSH-CAM": 0.0}, {"member": "Bi2Te3 (R-3m)", "note": "A hydrogen-like model gives it in each method.", "r²SCAN+rVV10": 0.0, "HSE06": 0.0, "DD-RSH-CAM": 0.0}, {"member": "MoTe2 (P6_3/mmc)", "note": "A spread carrier makes it less sure in HSE06 and DD-RSH-CAM.", "r²SCAN+rVV10": 0.33, "HSE06": 0.5, "DD-RSH-CAM": 0.52}, {"member": "CdTe (F-43m)", "note": "A hydrogen-like model gives it in each method.", "r²SCAN+rVV10": 0.07, "HSE06": 0.07, "DD-RSH-CAM": 0.07}, {"member": "ZnTe (F-43m)", "note": "A hydrogen-like model gives it in each method.", "r²SCAN+rVV10": 0.07, "HSE06": 0.07, "DD-RSH-CAM": 0.07}, {"member": "Mg3CdTe4 (P-43m)", "note": "It rests on a trapped carrier's orbital in r²SCAN+rVV10.", "r²SCAN+rVV10": 0.38, "HSE06": 0.36, "DD-RSH-CAM": 0.9}], "agreement": {"margin": 0.05, "all methods": {"on_each_member's_sign": {"agree": 4, "disagree": 0, "too_close_to_tell": 6}, "on_each_pair's_order": {"agree": 26, "disagree": 1, "too_close_to_tell": 18}}, "HSE06 against r²SCAN+rVV10": {"on_each_member's_sign": {"agree": 4, "disagree": 0, "too_close_to_tell": 6}, "on_each_pair's_order": {"agree": 26, "disagree": 0, "too_close_to_tell": 19}, "mean_difference": 0.026, "mean_absolute_difference_as_percent_of_the_mean_size": 35.3, "mean_absolute_difference_in_changes_between_members_as_percent_of_their_mean_size": 39.4}, "DD-RSH-CAM against r²SCAN+rVV10": {"on_each_member's_sign": {"agree": 4, "disagree": 0, "too_close_to_tell": 6}, "on_each_pair's_order": {"agree": 28, "disagree": 0, "too_close_to_tell": 17}, "mean_difference": 0.071, "mean_absolute_difference_as_percent_of_the_mean_size": 83.5, "mean_absolute_difference_in_changes_between_members_as_percent_of_their_mean_size": 95.5}}}, {"quantity": "formation energy from the elements at 0 K, with the Fermi level in mid-gap, in eV", "methods_and_checks": ["The guest comes from its element at 0 K, and any atom that it replaces returns to its own, so no compound limits their chemical potentials. The Fermi level is in the middle of HSE06's gap, and each method has its own lowest charge there. The elements have r²SCAN's structures and magnetic orders in each method, but for weak moments and moves worth under 0.05 eV, and any change that r²SCAN found in a larger supercell is added in each. Unless it's noted otherwise, the r²SCAN and rev-vdW-DF2 values are VASP's, shifted by our DFT code's difference from it on single points in r²SCAN. The HSE06 value comes from the same code and supercells as its levels, with no dispersion forces. The rev-vdW-DF2 value comes from single points in VASP on r²SCAN's structures and spins, at each charge within 0.5 eV of the lowest in r²SCAN. HSE06's and rev-vdW-DF2's formation energies haven't been checked against measurements."], "members": [{"member": "Sb2Te3 (R-3m)", "r²SCAN+rVV10": 1.98, "HSE06": 2.17, "rev-vdW-DF2": 1.83}, {"member": "Te (P3_121)", "r²SCAN+rVV10": 2.75, "HSE06": 3.04, "rev-vdW-DF2": 2.71}, {"member": "BiSbTe3 (P2/m)", "r²SCAN+rVV10": 2.3, "HSE06": 2.54, "rev-vdW-DF2": 2.19}, {"member": "GeTe (R3m)", "r²SCAN+rVV10": 1.33, "HSE06": 1.56, "rev-vdW-DF2": 1.36}, {"member": "Bi3SbTe6 (R-3m)", "r²SCAN+rVV10": 2.53, "HSE06": 2.77, "rev-vdW-DF2": 2.43}, {"member": "Bi2Te3 (R-3m)", "r²SCAN+rVV10": 2.66, "HSE06": 2.93, "rev-vdW-DF2": 2.55}, {"member": "MoTe2 (P6_3/mmc)", "r²SCAN+rVV10": 0.94, "HSE06": 1.2, "rev-vdW-DF2": 0.86}, {"member": "CdTe (F-43m)", "r²SCAN+rVV10": 2.96, "HSE06": 3.4, "rev-vdW-DF2": 2.53}, {"member": "ZnTe (F-43m)", "r²SCAN+rVV10": 1.72, "HSE06": 1.89, "rev-vdW-DF2": 1.23}, {"member": "Mg3CdTe4 (P-43m)", "r²SCAN+rVV10": 1.96, "HSE06": 2.33, "rev-vdW-DF2": 1.49}], "agreement": {"margin": 0.1, "all methods": {"on_each_member's_sign": {"agree": 10, "disagree": 0}, "on_each_pair's_order": {"agree": 39, "disagree": 3, "too_close_to_tell": 3}}, "HSE06 against r²SCAN+rVV10": {"on_each_member's_sign": {"agree": 10, "disagree": 0}, "on_each_pair's_order": {"agree": 43, "disagree": 0, "too_close_to_tell": 2}, "mean_difference": 0.27, "mean_absolute_difference_as_percent_of_the_mean_size": 12.8, "mean_absolute_difference_in_changes_between_members_as_percent_of_their_mean_size": 11.8}, "rev-vdW-DF2 against r²SCAN+rVV10": {"on_each_member's_sign": {"agree": 10, "disagree": 0}, "on_each_pair's_order": {"agree": 39, "disagree": 2, "too_close_to_tell": 4}, "mean_difference": -0.195, "mean_absolute_difference_as_percent_of_the_mean_size": 9.5, "mean_absolute_difference_in_changes_between_members_as_percent_of_their_mean_size": 27.5}}}]}